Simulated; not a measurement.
{"formula": "Dy3WO6(BO3)", "space_group": "P6_3", "property": "band gap under pressure", "method": {"name": "r²SCAN, from cells of slightly less and more volume with the shape and atoms relaxed, at 0 K", "program": "our DFT code", "known_error": "In our tests of r²SCAN on nine mostly stiff crystals without moments, the gap's dE/d ln V was on average 1.0 eV from the measured one and its dE/dP 7 meV per GPa, though a soft crystal's error per GPa can be many times that; none of those tests used our PAW files with 4f in the core."}, "notes": ["With 4f held in the core, the band edges are those of the other electrons, and the real crystal may have a 4f level between them.", "The slopes leave out spin–orbit coupling, which can change them.", "The remaining notes are on the crystal's structure and ground state.", "Dy is calculated as trivalent, with its 4f electrons held in the core, so their moment and levels are left out. Its PAW file is pslibrary's, regenerated with an added f projector that was set by agreement with VASP.", "The gap in r²SCAN is usually too narrow, but the 4f levels that are left out, above all Pr's and Tb's, can really lie inside a wide gap, and make the real one narrower still.", "The ground state's values with spin–orbit coupling are our DFT code's without it, plus the changes that VASP finds in r²SCAN, since our DFT code can't add it with our PAW files that hold 4f electrons in the core."], "caution": "Some of these results are doubtful; see the notes after them.", "values": {"gap_slope_with_pressure_meV_per_GPa": 6.7, "gap_slope_with_log_volume_eV": -0.91, "least_direct_gap_slope_with_log_volume_eV": null, "hydrostatic_bulk_modulus_GPa": 137}, "structure": {"cell": {"a": 8.443, "c": 5.335}, "sites": [["Dy", "6c", 0.083, 0.358, 0], ["W", "2b", "1/3", "2/3", 0.458], ["B", "2a", 0, 0, 0.3348], ["O", "6c", 0.0543, 0.182, 0.3444], ["O", "6c", 0.1328, 0.6183, 0.2234], ["O", "6c", 0.1974, 0.7321, 0.6661]], "relaxed_in": "r²SCAN", "starting_structure": "a calculated one from the Materials Project"}, "ground_state": {"method": "r²SCAN", "program": "our DFT code", "energy_above_hull_meV_per_atom": 9, "band_gap_eV": 3.8, "band_gap_with_spin_orbit_eV": 3.75, "magnetic_order_without_4f_moments": "none"}, "notes_on_the_results": {"notes": ["With 2% less and more volume (steps of 0.02 in ln V), and the shape and atoms relaxed, the pressure changes by +2.99 and −2.48 GPa, which is a bulk modulus of 137 GPa. Each 1% of volume changes a by 0.35% and c by 0.30%.", "The r²SCAN gap changes by +15 meV when squeezed and by −21 meV when stretched, so dE/d ln V is −0.91 eV and dE/dP is 6.7 meV per GPa.", "The least direct gap changes by +13 meV when squeezed and by −38 meV when stretched. Those make no single slope. The squeezed side alone gives a dE/d ln V of −0.67 eV and the stretched side −1.92, and neither counts as a result.", "A slope of under 1 eV in the volume is within the method's error, so even its sign is unsure."]}, "run_times": {"this_property": ["Our DFT code, r²SCAN relaxation in a fixed cell, 7 runs (28 atoms, 175 k-points): from 18 s (1 step) to 55 s (4 steps) on 16 vCPUs (AMD EPYC), summing to 4.4 min.", "Our DFT code, r²SCAN single point with band energies, 3 runs (28 atoms, 45 k-points, bands at 30 k-points): 12 to 21 s each on 16 vCPUs (AMD EPYC), summing to 49 s.", "Together these used 84 vCPU-minutes."]}}